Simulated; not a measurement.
{"formula": "Sc2Pt3Si2", "space_group": "Pbam", "property": "surface energy and work function", "of": {"face": "(0 1 0)", "termination": "Sc, with Si at 0.18 Å beneath it as cut"}, "method": {"name": "r²SCAN on a slab", "program": "dft", "known_error": "In our r²SCAN tests, work functions were 0.2 eV too low on average and up to 0.7 (37 faces of 16 crystals), and five elements' mean surface energies within 21% of measurement; compounds' are untested."}, "notes": ["The surface stress is rough: in our test on one face of a metal, it went from 0.8 to 1.9 N/m with the mesh and the thickness.", "The cut breaks 23.2 Sc–Pt (2.95 to 3.19 Å), 15.5 Sc–Si (2.82 Å), 7.7 Pt–Si (2.40 Å) and 7.7 Sc–Sc (3.48 Å) bonds per nm², for the two new faces together.", "The slab is bare and stoichiometric. A learned potential (PET-OMat) chose its cut and starting positions, from which r²SCAN relaxed it. A reconstruction may have been missed, and no other thickness was tried.", "The values leave out spin–orbit coupling."], "structure": {"cell": {"a": 6.378, "b": 8.686, "c": 4.051}, "sites": [["Sc", "4g", 0.1087, 0.3305, 0], ["Pt", "2a", 0, 0, 0], ["Pt", "4h", 0.1911, 0.588, 0.5], ["Si", "4h", 0.0744, 0.8508, 0.5]], "relaxed_in": "r²SCAN", "starting_structure": "a measured one from the Crystallography Open Database", "slab": {"atoms": 28, "thickness_A": 17.4, "surface_cell": {"a": 4.05, "b": 6.38, "gamma": 90.0}}}, "values": {"surface_energy_J_per_m2": 1.93, "work_function_eV": 3.68, "tensile_surface_stress_averaged_over_directions_N_per_m": 1.0, "outer_atoms_move_out_from_slab_middle_A": {"Sc": -0.19}}, "ground_state": {"method": "r²SCAN", "program": "dft", "energy_above_hull_meV_per_atom": 0, "magnetic_order": "none"}, "run_times": {"this_property": ["The learned potential PET-OMat, first guess at the structure, which DFT may not use (14 atoms): 11 s on 4 vCPUs (AMD EPYC).", "The learned potential PET-OMat, screening and relaxations of candidate slabs, 3 runs (at most 112 atoms): from 33 s (1 face) to 3.4 min (13 faces) on 16 vCPUs (Intel Xeon), summing to 4.6 min.", "r²SCAN relaxation in a fixed cell, 3 runs (cell with vacuum): from 44 s (28 atoms, 45 k-points, 6 steps) to 1.8 min (70 atoms, 20 k-points, 5 steps) on 16 vCPUs (Intel Xeon), summing to 3.4 min.", "r²SCAN single point, 5 runs: from 28 s (14 atoms, 1,078 k-points) to 96 s (70 atoms, 42 k-points, cell with vacuum) on 16 vCPUs (Intel Xeon), summing to 4.6 min.", "r²SCAN single point (14 atoms, 1,092 k-points): 57 s on 4 vCPUs (AMD EPYC 9R45).", "Together these used 3.4 vCPU-hours.", "These runs were for 3 cuts of its faces together."]}}